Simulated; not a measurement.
{"formula": "KSb5S8", "space_group": "Pc", "property": "relaxed structure and ground state", "method": {"name": "PBE0", "program": "dft", "in_general": "The crystal is relaxed with density functional theory in a plane-wave PAW code, using PBE0, a hybrid functional with a quarter of exact exchange, with spin. DFT starts from a learned potential's guess (PET-MAD or PET-OMat) where that lies near the starting structure, and from the starting structure too where the guess goes far. A few collinear magnetic orders are tried wherever a moment survives, and the relaxation keeps the starting symmetry unless such an order lowers it. All this is at 0 K, for perfectly ordered crystals, without zero-point energy, spin–orbit coupling, a Hubbard U or long-range dispersion forces. Here r²SCAN relaxes each crystal first and searches its magnetic orders. PBE0 then relaxes it again on a coarser k-mesh, and its energy is corrected to the usual mesh by the change that r²SCAN shows between the two. In HSE06, where we tested it, that leaves an error of about 2 meV per atom in an insulator, and up to 20 in a metal. Where both functionals give a crystal no moments and a gap of over 0.15 eV, and r²SCAN shows that the coarser mesh displaces its structure, that is corrected in the same way.", "caveats": ["Here k is in the reciprocal axes of the conventional cell. PBE0 is meant for wide gaps. In our tests, those that it put under 5 eV were 0.5 eV too wide on average, though ZnO's and AgCl's were a little too narrow."]}, "structure": {"cell": {"a": 8.481, "b": 19.842, "c": 12.531, "beta": 132.18}, "sites": [["K", "2a", 0, 0.0522, 0], ["K", "2a", 0.0712, 0.4443, 0.2749], ["Sb", "2a", 0.0651, 0.1226, 0.7345], ["Sb", "2a", 0.2927, 0.2605, 0.2646], ["Sb", "2a", 0.3158, 0.238, 0.5779], ["Sb", "2a", 0.4443, 0.3713, 0.0622], ["Sb", "2a", 0.4963, 0.0448, 0.4655], ["Sb", "2a", 0.5045, 0.4674, 0.7253], ["Sb", "2a", 0.706, 0.1471, 0.3206], ["Sb", "2a", 0.719, 0.2197, 0.0194], ["Sb", "2a", 0.8925, 0.2873, 0.8303], ["Sb", "2a", 0.9548, 0.3509, 0.5474], ["S", "2a", 0.066, 0.1642, 0.2178], ["S", "2a", 0.067, 0.3966, 0.8595], ["S", "2a", 0.0782, 0.1081, 0.548], ["S", "2a", 0.1133, 0.461, 0.5674], ["S", "2a", 0.2679, 0.2802, 0.7382], ["S", "2a", 0.3261, 0.2346, 0.0949], ["S", "2a", 0.4138, 0.0774, 0.95], ["S", "2a", 0.4762, 0.407, 0.2622], ["S", "2a", 0.5375, 0.338, 0.6207], ["S", "2a", 0.527, 0.038, 0.2859], ["S", "2a", 0.5361, 0.4934, 0.0557], ["S", "2a", 0.6456, 0.1976, 0.4674], ["S", "2a", 0.663, 0.1711, 0.8209], ["S", "2a", 0.8794, 0.3238, 0.015], ["S", "2a", 0.8686, 0.0165, 0.6825], ["S", "2a", 0.9542, 0.2996, 0.3708]], "relaxed_in": "PBE0", "starting_structure": "a calculated one from the Materials Project", "before_relaxation": {"space_group": "Pc", "cell": {"a": 8.375, "b": 19.658, "c": 12.339, "beta": 131.91}, "sites": [["K", "2a", 0, 0.0506, 0], ["K", "2a", 0.0701, 0.4425, 0.2672], ["Sb", "2a", 0.0694, 0.1277, 0.739], ["Sb", "2a", 0.2727, 0.2591, 0.261], ["Sb", "2a", 0.2852, 0.2284, 0.5671], ["Sb", "2a", 0.4382, 0.3729, 0.059], ["Sb", "2a", 0.4984, 0.0451, 0.4709], ["Sb", "2a", 0.4991, 0.4591, 0.72], ["Sb", "2a", 0.6744, 0.1516, 0.2994], ["Sb", "2a", 0.695, 0.2163, 0.0095], ["Sb", "2a", 0.8708, 0.2893, 0.8156], ["Sb", "2a", 0.9265, 0.3507, 0.5367], ["S", "2a", 0.0456, 0.1606, 0.2173], ["S", "2a", 0.0553, 0.4003, 0.8542], ["S", "2a", 0.0817, 0.1117, 0.5479], ["S", "2a", 0.1004, 0.459, 0.5546], ["S", "2a", 0.2536, 0.2793, 0.734], ["S", "2a", 0.3062, 0.2233, 0.0896], ["S", "2a", 0.4256, 0.0807, 0.9591], ["S", "2a", 0.4696, 0.4059, 0.2628], ["S", "2a", 0.5157, 0.341, 0.6089], ["S", "2a", 0.5184, 0.037, 0.2827], ["S", "2a", 0.5389, 0.4934, 0.0532], ["S", "2a", 0.6364, 0.1969, 0.4676], ["S", "2a", 0.6543, 0.1684, 0.8114], ["S", "2a", 0.8676, 0.3228, 0.0107], ["S", "2a", 0.8795, 0.0176, 0.6876], ["S", "2a", 0.9205, 0.2935, 0.3573]]}}, "values": {"volume_Å3_per_atom": 27.9, "density_g_per_cm3": 3.84, "formation_energy_eV_per_atom": -0.433, "band_gap_eV": 3.02, "least_direct_gap_eV": 3.05, "magnetic_order": "none"}, "notes_on_the_results": {"notes": ["Relaxed KSb₅S₈: space group Pc, 56 atoms in the primitive cell, 27.90 Å³ per atom, 3.84 g/cm³", "Neighbours: K1 has 7 S at 3.19 to 3.47 Å [1 more S at 3.99 Å]. K2 has 8 S at 3.29 to 3.62 Å [1 more S at 3.98 Å]. Sb1, Sb4, Sb6 and Sb7 have 4 S (3 at 2.43 to 2.58 and 1 at 2.98 to 3.18 Å) [SbS₄, with angles of 78 to 173°; more S from 3.49 Å]. Sb2 has 5 S (3 at 2.38 to 2.60 and 2 at 2.99 to 3.31 Å) [1 more S at 3.76 Å]. Sb3 has 5 S (4 at 2.45 to 2.77 and 1 at 3.14 Å) [1 more S at 3.76 Å]. Sb5 and Sb8 have 4 S (3 at 2.40 to 2.50 and 1 at 3.22 to 3.28 Å) [SbS₃ trigonal pyramid; more S from 3.52 Å]. Sb9 has 5 S (3 at 2.50 to 2.52 and 2 at 2.97 to 3.04 Å). Sb10 has 4 S (1 at 2.43, 2 at 2.49 and 1 at 3.32 Å) [SbS₃ trigonal pyramid; 1 more S at 3.47 Å]. S1, S2 and S16 have 2 Sb at 2.43 to 2.64 Å (90 to 102° apart) and 1 K at 3.26 to 3.50 Å. S3 has 3 Sb (1 at 2.43, 1 at 2.57 and 1 at 3.14 Å, the nearest two 102° apart) and 1 K at 3.22 Å. S4, S10, S11 and S15 have 2 Sb at 2.44 to 2.56 Å (93 to 118° apart) and 2 K at 3.29 to 3.51 Å. S5 has 3 Sb (1 at 2.45, 1 at 2.49 and 1 at 3.22 Å, the nearest two 94° apart). S6 has 4 Sb (1 at 2.38 and 3 at 3.01 to 3.04 Å). S7 has 2 Sb at 2.47 and 2.49 Å (120° apart). S8 has 4 Sb (2 at 2.44 to 2.58 and 2 at 3.31 to 3.32 Å, the nearest two 93° apart) and 1 K at 3.62 Å. S9 has 3 Sb (1 at 2.52, 1 at 2.53 and 1 at 2.98 Å, the nearest two 96° apart). S12 has 4 Sb (2 at 2.43 to 2.60 and 2 at 3.18 to 3.28 Å, the nearest two 98° apart). S13 has 3 Sb (1 at 2.40, 1 at 2.77 and 1 at 2.97 Å) and 1 K at 3.19 Å. S14 has 3 Sb (1 at 2.49, 1 at 2.50 and 1 at 2.99 Å, the nearest two 98° apart) and 1 K at 3.44 Å. The shortest Sb–Sb distance is 3.60 Å and K–Sb 3.97 Å.", "DFT ends in this structure both from the starting structure and from a learned potential's guess. Those two relaxations were in r²SCAN, from whose result PBE0 went on.", "Formation energy: −0.433 eV per atom, from bcc K (space group Im-3m), rhombohedral Sb (space group R-3m) and orthorhombic S₈ (space group Fddd).", "Magnetism: no moments.", "r²SCAN had relaxed the crystal to 27.13 Å³ per atom.", "Band gap (PBE0): 3.02 eV, indirect, from a point near k = (0.19, 0.07, 0.27) to the zone-boundary point k = (0, 0.5, 0). The least direct gap is 3.05 eV, at a point near k = (0.33, 0, 0). On this structure r²SCAN's gap is 1.90 eV, and its least direct gap is 1.96 eV. Here k is in the reciprocal axes of the conventional cell. PBE0 is meant for wide gaps. In our tests, those that it put under 5 eV were 0.5 eV too wide on average, though ZnO's and AgCl's were a little too narrow."]}, "run_times": {"this_calculation": ["The learned potential PET-MAD, first guess at the structure, which DFT may not use (56 atoms): 15 s on 4 vCPUs (Intel Xeon).", "r²SCAN single point, 4 runs (56 atoms): from 41 s (8 k-points, spin-polarised) to 57 s (24 k-points) on 16 vCPUs, summing to 3.3 min.", "r²SCAN single point (56 atoms, 4 k-points): 40 s on 4 vCPUs (Intel Xeon).", "r²SCAN relaxation, 2 runs (56 atoms): 50 s (8 k-points, 8 steps) and 62 s (6 k-points, 9 steps) on 16 vCPUs (AMD EPYC).", "PBE0 relaxation (56 atoms, 4 k-points, 10 steps): 8.4 min on 32 vCPUs (Intel Xeon).", "r²SCAN single point with band energies, 3 runs (56 atoms, 8 k-points): from 52 s (bands at 17 k-points) to 97 s (bands at 37 k-points) on 16 vCPUs (AMD EPYC), summing to 3.4 min.", "PBE0 single point with band energies (56 atoms, 4 k-points, bands at 3 k-points): 4.4 min on 32 vCPUs (Intel Xeon).", "Together these used 9.2 vCPU-hours."]}}